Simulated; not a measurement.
{"step": "cyclo[C(CH2CH3)(SiH3)CHCHCHCH]* → cyclo[C(CH2CH3)(SiH2)CHCHCHCH]* + H*", "face": "CsCl-type RuSi(110)", "about": "Part of a network of reactions for the thermal atomic layer deposition of RuSi on itself. The slab was cut from the crystal at rev-vdW-DF2's lattice (a = 2.931 Å), and is 6.3 Å thick, with its lowest 50% of atoms held and Ru and Si outermost. In rev-vdW-DF2 it had the lowest surface energy of 8 endings of 5 low-index faces that aren't polar, each in its smallest cell, at chemical potentials midway between those of the film's equilibria with its two neighbouring solids. In rev-vdW-DF2's tests of this slab with Cl, CO and an adatom, a finer k-mesh than the energies' moved an energy of adsorption by up to 0.03 eV (1.5%), a wider cell (where the site was the same) by 0.02 eV (1.1%), and more held layers by 0.04 eV (2.2%), where the percentages are of those energies' mean size. The film is taken to be this form of the crystal, though it may grow in another, or be amorphous.", "method": "Plane-wave PAW DFT in our DFT code. rev-vdW-DF2 made the structures and vibrations, from starts that learned potentials proposed, and r²SCAN+rVV10, optB88-vdW and RPBE are single points on those structures. optB88-vdW is close kin to rev-vdW-DF2, so their agreement shows little, and RPBE has no dispersion, so it binds large fragments too weakly. A star marks what is adsorbed. Each fragment is alone in its cell on a clean face, where a film that grows is crowded and rough. Energies are electronic, with no zero-point energy unless they say so. The slab is Ru32Si32, with its lowest 32 atoms held, in a cell of 0.97 nm² by 25 Å, with a dipole correction. Its k-mesh is 2×2 shifted for structures and 3×3 for energies, which are extrapolated from a Gaussian smearing of 0.2 eV. Each energy had a search for lower electronic states. rev-vdW-DF2's also tested for a magnet, and the other methods have spin only where it found one. Wavenumbers are with the slab held still, so by the reduced mass the stretch of a bond to one of its atoms is too low, by up to about half where that atom is much the lighter. Reactants and products are each at their lowest found, and apart, from runs that aren't among those timed here. For a metal complex that any cycle doses, a whole silane, H2, O2, O3 and N2O, that is only among the forms in which it lands from the gas. Free molecules and solids were relaxed in rev-vdW-DF2 too, in cells and meshes of their own, and each method has one cutoff for them and the slab. Atoms count as bonded within 1.22 times the sum of their covalent radii plus 0.1 Å, and hollows of different stacking aren't told apart.", "search": "The learned potential PET-MAD began 18 scans and 40 guesses with the bonds half made, and refined the lowest, which it also tried at 24 other places. Another learned potential climbed from 32 copies of the lowest tops. DFT tried 1 of the lowest paths, and a lower one may exist. Moves between sites and conformers are taken to be faster than the step. One calculator jumped between all these structures, which is the likely cause of any warning on its trajectory's energy.", "known_errors": ["Against 15 barriers of small molecules on Ru, Rh, Ir and NiAl, derived from measurements (three are those of functionals that match molecular beams, one of them RPBE), the mean absolute error was 0.41 eV (46% of the mean size) in rev-vdW-DF2, 0.50 (55%) in r²SCAN+rVV10, 0.35 (39%) in optB88-vdW and 0.16 (18%) in RPBE. On average rev-vdW-DF2 put the 7 from the gas 0.56 eV (77%) too low, the 5 splittings on the surface 0.29 eV (31%) too low and the 3 recombinations 0.28 eV (22%) too high. In rev-vdW-DF2, 29 differences between them of over 0.2 eV (0.87 on average) were 58% off, and 86% had the right sign. So rev-vdW-DF2 missed our pass mark (0.2 eV and 25%, with differences under 50% off and 85% right in sign). RPBE met it. Trends between faces are barely tested. No measured case had a halogen, a precursor or a large ligand, or was on Mo or a silicide.", "A random 162 steps were searched again on PET-MAD alone, about three times as hard and from another seed. In rev-vdW-DF2 its top was over 0.1 eV lower (about 14% of a typical barrier) in 24, and that much higher in 11. Only 10 of the lower ones were converged saddles that lead to the products, and those were at most 0.5 eV lower.", "As a test of the program alone, VASP made r²SCAN+rVV10 single points on the same structures for 1099 steps of smaller fragments without spin. Its barriers differed from our DFT code's by a mean 0.004 eV (0.6% of their mean size), and by at most 0.03."], "outcome": "The top is a saddle that was converged on DFT's forces, with a negative curvature along its mode. DFT relaxations from its two sides gave the structures before and after it. Those could stop at 0.05 eV/Å, so either may be a shelf and no true minimum.", "top_above_the_reactants_eV": {"rev-vdW-DF2": 0.27, "r²SCAN+rVV10": 0.32, "optB88-vdW": 0.28, "RPBE": 0.3, "range": "0.05 eV, 17% of their mean size (0.05 eV without RPBE)"}, "top_above_the_free_molecule_eV": {"rev-vdW-DF2": -2.23, "r²SCAN+rVV10": -2.4, "optB88-vdW": -1.89, "RPBE": -0.3, "range": "2.10 eV, 123% of their mean size (0.51 eV without RPBE)", "signs": "agree"}, "reaction_energy_eV": {"rev-vdW-DF2": -0.04, "r²SCAN+rVV10": -0.03, "optB88-vdW": -0.04, "RPBE": -0.03, "range": "0.01 eV, of values near zero (0.01 eV without RPBE)", "signs": "too near zero to tell"}, "rates": {"about": "By transition-state theory, at kT/h over the highest in free energy of the top and the two sides, with no tunnelling, diffusion or count of equivalent paths. Where two fragments meet, a constant is per site, and is to be multiplied by both coverages. The adsorbate's atoms vibrate harmonically on a rigid slab, with imaginary modes and those under 50 cm⁻¹ raised to that, which understates the entropy of what is loosely bound.", "°C": [200, 300, 400], "forward": {"rev-vdW-DF2_zero_point_change_to_the_top_eV": -0.07, "rev-vdW-DF2_prefactor_over_the_top_at_300_°C_per_s": "1.2e+13", "log10_rate_constant_per_s": {"rev-vdW-DF2": [10.9, 11.4, 11.7], "r²SCAN+rVV10": [10.3, 10.9, 11.3], "optB88-vdW": [10.8, 11.2, 11.6], "RPBE": [10.6, 11.1, 11.4], "range": [0.6, 0.5, 0.4], "range_without_RPBE": [0.6, 0.5, 0.4]}}, "backward": {"rev-vdW-DF2_zero_point_change_to_the_top_eV": -0.05, "rev-vdW-DF2_prefactor_over_the_top_at_300_°C_per_s": "6.9e+12", "log10_rate_constant_per_s": {"rev-vdW-DF2": [10.0, 10.5, 10.9], "r²SCAN+rVV10": [9.5, 10.1, 10.6], "optB88-vdW": [9.9, 10.4, 10.8], "RPBE": [9.8, 10.4, 10.8], "range": [0.5, 0.4, 0.3], "range_without_RPBE": [0.5, 0.4, 0.3]}}, "from_the_gas": {"about": "Of an ideal gas that is trapped at every collision, and then either leaves or takes this step, on 15 sites a nm².", "collisions_per_site_and_s_at_10_Pa": [7200.0, 6600.0, 6100.0], "log10_chance_per_collision": {"rev-vdW-DF2": [0.0, 0.0, 0.0], "r²SCAN+rVV10": [0.0, 0.0, 0.0], "optB88-vdW": [0.0, 0.0, 0.0], "RPBE": [-3.0, -3.6, -4.0], "range": [3.0, 3.6, 4.0], "range_without_RPBE": [0.0, 0.0, 0.0]}}}, "in_rev-vdW-DF2": {"apart": {"cyclo[C(CH2CH3)(SiH3)CHCHCHCH]*": "Si to 2 Ru and 1 Si; H to 1 Ru (×2); C to 1 Ru (×4)", "cyclo[C(CH2CH3)(SiH2)CHCHCHCH]*": "Si to 2 Ru and 1 Si; H to 1 Ru; C to 1 Ru (×4)", "H*": "H to 1 Ru"}, "along_the_path": {"before": {"eV_against_the_top_on_the_structures_mesh": -0.27, "parting_Si9–H11_Å": 1.83, "bonded": "Si to 2 Ru and 1 Si; H to 1 Ru (×2); C to 1 Ru (×4)"}, "top": {"eV_against_the_top_on_the_structures_mesh": 0.0, "parting_Si9–H11_Å": 3.17, "bonded": "Si to 2 Ru and 1 Si; H to 1 Ru (×2); C to 1 Ru (×4)"}, "after": {"eV_against_the_top_on_the_structures_mesh": -0.36, "parting_Si9–H11_Å": 4.32, "bonded": "Si to 2 Ru and 1 Si; H to 1 Ru (×2); C to 1 Ru (×4)"}}, "at_the_top": {"bonds_to_the_slab_Å": {"Si9–Ru(s)": [2.4, 2.56], "Si9–Si(s)": [2.62], "H11–Ru(s)": [1.72], "H12–Ru(s)": [1.75], "C13–Ru(s)": [2.31], "C15–Ru(s)": [2.26], "C17–Ru(s)": [2.27], "C19–Ru(s)": [2.33]}, "own_bonds_Å": {"C1–C5": 1.53, "C5–C8": 1.57, "C8–Si9": 1.97, "Si9–H10": 1.5, "Si9–H12": 1.71, "C8–C13": 1.53, "C13–C15": 1.42, "C15–C17": 1.49, "C8–C19": 1.54, "C17–C19": 1.42}, "bader_charge_e": -0.29, "bader_charges_e": {"C1": 0.03, "C5": 0.05, "C8": -0.57, "Si9": 1.81, "C13": -0.12, "C15": -0.13, "C17": -0.13, "C19": -0.12}, "work_function_eV": {"clean": 5.14, "with_it": 4.13}, "d_band_centre_of_the_bonded_atoms_when_clean_eV": -1.33, "largest_move_of_a_slab_atom_Å": 0.22, "wavenumbers_cm-1": "393i 82 93 127 156 168 177 200 263 286 300 335 355 374 407 437 463 560 597 602 735 747 756 782 803 810 868 892 911 925 960 979 1016 1037 1053 1085 1112 1125 1217 1259 1290 1294 1319 1363 1367 1427 1445 1447 1451 1509 2083 2907 2945 2947 3010 3015 3068 3081 3091 3097", "structure_Å": "C1 0.00 0.00 4.79; H2 -0.72 0.74 4.40; H3 -0.15 -0.06 5.88; H4 1.01 0.39 4.63; C5 -0.19 -1.38 4.16; H6 0.58 -2.07 4.56; H7 -1.16 -1.80 4.46; C8 -0.10 -1.42 2.60; Si9 -1.66 -0.43 1.91; H10 -2.48 -0.09 3.12; H11 -3.90 -2.54 1.16; H12 -1.01 1.14 1.74; C13 1.30 -0.95 2.20; H14 1.66 0.01 2.55; C15 2.16 -2.09 2.13; H16 3.19 -2.10 2.49; C17 1.31 -3.32 2.14; H18 1.69 -4.27 2.51; C19 -0.05 -2.91 2.23; H20 -0.82 -3.58 2.61; Si(s) -0.37 -1.26 -0.22; Ru(s) -1.22 1.21 0.00; Ru(s) -2.84 -1.17 -0.04; Ru(s) -4.58 -3.52 -0.09; Ru(s) 2.09 -1.23 0.04; Ru(s) 0.48 -3.57 0.05"}}, "doubts": ["Some of these results are doubtful; see the notes after them."], "notes_on_the_results": {"doubts": ["On PET-MAD the molecule broke as it landed in 38 of 112 tries, so it probably also has a faster way to split than this one."]}, "run_times": ["a search for a fragment's poses with the learned potential PET-MAD (84 atoms): 791 s on 16 vCPUs (AMD EPYC).", "a search for a step's saddles with the learned potential PET-MAD (84 atoms): 1,415 s on 16 vCPUs (Intel Xeon).", "rev-vdW-DF2 search for a saddle and its ends in our DFT code, with the learned potential PET-MAD choosing the steps (84 atoms): 349 s on 16 vCPUs (AMD EPYC).", "rev-vdW-DF2 relaxation of a slab in our DFT code (64 atoms): 22 s on 16 vCPUs (AMD EPYC).", "rev-vdW-DF2 single point on a slab in our DFT code, with a search for lower electronic states, 3 runs (64 to 84 atoms): 13 to 551 s each on 16 vCPUs (AMD EPYC, Intel Xeon).", "r²SCAN+rVV10 single point on a slab in our DFT code, with a search for lower electronic states, 2 runs (64 to 84 atoms): 79 to 88 s each on 16 vCPUs (AMD EPYC).", "optB88-vdW single point on a slab in our DFT code, with a search for lower electronic states, 2 runs (64 to 84 atoms): 22 to 61 s each on 16 vCPUs (AMD EPYC, Intel Xeon).", "RPBE single point on a slab in our DFT code, with a search for lower electronic states, 2 runs (64 to 84 atoms): 19 to 23 s each on 16 vCPUs (AMD EPYC).", "searches for saddles and their ends with a learned potential, and not DFT (84 atoms): 7 s on one shared H100.", "rev-vdW-DF2 force constants of an adsorbate by finite differences in our DFT code, 4 runs (84 atoms): 325 to 1,409 s each on 16 vCPUs (AMD EPYC, Intel Xeon)."]}